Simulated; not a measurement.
{"formula": "Sc4MgSb5", "space_group": "Immm", "property": "relaxed structure and formation energy", "method": {"name": "r²SCAN+rVV10", "program": "dft"}, "notes": ["A learned potential took the relaxation's first steps, and DFT finished it. No distortion of lower symmetry was looked for, except any that an order of spins or orbitals brings, so the crystal may be unstable against one.", "The values with spin–orbit coupling rest on a further run, with no atom moved. All the others leave it out.", "The hull is built from a list of measured and predicted phases of these elements, in the same method. Most of those were relaxed by a learned potential and then loosely by DFT, which in a few left the potential's cell as it was.", "In our tests the cohesive energies of 22 transition metals missed by 0.4 eV per atom on average, and a compound carries its elements' errors in proportion.", "The states at the Fermi level are averaged over about 0.1 eV.", "A label such as Sc1 counts that element's sites, in the structure's order.", "The formation energy is relative to hcp Sc (ferromagnetic in r²SCAN+rVV10, unlike the real metal; the moments lower that metal by about 40 meV per Sc atom), hcp Mg and rhombohedral Sb.", "Our list of phases has no other structure of this formula, so none was compared."], "values": {"formation_energy_eV_per_atom": -0.927, "energy_above_hull_meV_per_atom": 59, "cohesive_energy_eV_per_atom": 4.19, "band_gap_eV": 0.0, "states_at_fermi_level_per_eV_per_atom": 0.27, "unenhanced_sommerfeld_coefficient_mJ_per_K2_per_mol_of_atoms": 0.64, "density_g_per_cm3": 5.32, "volume_Å3_per_atom": 25.39, "magnetic_order": "none", "formation_energy_with_spin_orbit_eV_per_atom": -0.931, "band_gap_with_spin_orbit_eV": 0.0, "states_at_fermi_level_with_spin_orbit_per_eV_per_atom": 0.25, "dimensions_of_bonding": 3, "is_polar": false, "nearest_neighbours_Å": {"Sc–Sb": 2.91, "Mg–Sb": 2.93}, "neighbours": {"Sc1": "6 Sb (2 at 2.91, 2 at 2.93 and 2 at 2.94 Å) [octahedron]", "Sc2": "6 Sb (4 at 2.93 and 2 at 2.95 Å) [octahedron]", "Mg": "6 Sb (2 at 2.93 and 4 at 2.98 Å) [octahedron]", "Sb1": "4 Sc at 2.93 Å and 2 Mg at 2.93 Å", "Sb2": "4 Sc (2 at 2.91 and 2 at 2.93 Å) and 2 Mg at 2.98 Å", "Sb3": "6 Sc (2 at 2.93, 2 at 2.94 and 2 at 2.95 Å) [octahedron]"}, "lowest_mixture_of_other_formulas": [{"formula": "ScSb", "space_group": "Fm-3m", "share_of_atoms": 0.8, "formation_energy_eV_per_atom": -1.13, "structure_is_from": "the Materials Project"}, {"formula": "Mg3Sb2", "space_group": "Ia-3", "share_of_atoms": 0.167, "formation_energy_eV_per_atom": -0.492, "structure_is_from": "the Materials Project"}, {"formula": "Sb", "share_of_atoms": 0.033}], "energy_above_that_mixture_meV_per_atom": 59}, "structure": {"cell": {"a": 4.146, "b": 5.863, "c": 20.89}, "sites": [["Sc", "4i", 0, 0, 0.2004], ["Sc", "4i", 0, 0, 0.4011], ["Mg", "2a", 0, 0, 0], ["Sb", "2d", 0.5, 0, 0.5], ["Sb", "4j", 0.5, 0, 0.1028], ["Sb", "4j", 0.5, 0, 0.3004]], "relaxed_in": "r²SCAN+rVV10", "before_relaxation": {"source": "a calculated one from the Alexandria database", "space_group": "Immm", "cell": {"a": 4.173, "b": 5.899, "c": 21}, "sites": [["Sc", "4i", 0, 0, 0.2008], ["Sc", "4i", 0, 0, 0.401], ["Mg", "2a", 0, 0, 0], ["Sb", "2d", 0.5, 0, 0.5], ["Sb", "4j", 0.5, 0, 0.1031], ["Sb", "4j", 0.5, 0, 0.3006]]}}, "notes_on_the_results": {"notes": ["The Mg₃Sb₂ in the mixture lies 7 meV per atom below its usual form, which is in space group P-3m1 (COD 1539534).", "No lower state came from starting with parallel spins."], "on_the_method": {"known_error": "On compounds with a large volume per atom in our tests, it missed measured formation enthalpies by 0.06 eV per atom and volumes by 1.7% on average. Its competing phases and elements may have used any of our builds. Put on one zero, their energies agreed within 0.13 meV per atom in nine of ten, but about one magnetic run in fifty ended in another state."}}, "run_times": {"relaxation_and_ground_state": ["The learned potential PET-MAD, first guess at the structure, which DFT may not use (10 atoms): 7 s on 4 vCPUs (AMD EPYC).", "r²SCAN+rVV10 single point, 4 runs (10 atoms): from 12 s (120 k-points, light settings) to 20 s (120 k-points, spin-polarised, light settings) on 4 vCPUs (Intel Xeon), summing to 66 s.", "r²SCAN+rVV10 single point (10 atoms, 392 k-points): 9 s on 16 vCPUs (Intel Xeon).", "r²SCAN+rVV10 relaxation (10 atoms, 200 k-points, 4 steps): 14 s on 16 vCPUs (Intel Xeon).", "r²SCAN+rVV10 single point with band energies (10 atoms, 240 k-points, bands at 185 k-points): 15 s on 16 vCPUs (Intel Xeon).", "r²SCAN+rVV10 single point with density of states (10 atoms, 100 k-points, 800-point k-mesh for the density of states): 17 s on 16 vCPUs (Intel Xeon).", "r²SCAN+rVV10+SOC single point with density of states (10 atoms, 100 k-points, 800-point k-mesh for the density of states): 58 s on 16 vCPUs (Intel Xeon).", "Together these used 35 vCPU-minutes."]}}